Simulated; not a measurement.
{"material": "amorphous SiO₂/largely crystalline HfO₂ with an oxide layer of Ac, at 10.9×10¹⁴ cations/cm²", "family": "thinner and thicker dipole layers between amorphous silica and largely crystalline hafnia", "design": {"dopant": "Ac", "codopant": null, "share": 50, "cations": 12}, "added_cations_1e14_per_cm2": {"Ac": 10.88}, "method": "Learned potentials made this structure. NEP89 quenched the two films, and PET-MAD relaxed them, and then, with every mass set to 25 u, melted the middle of the stack at 5000 K, held it at 3200 K for 4.5 ps, cooled it to 1400 K in 9 ps and then to 100 K, and relaxed it. r²SCAN at 500 eV (PAW, Γ point, dipole correction) then relaxed it for up to 12 steps, towards 0.12 eV/Å. Atoms tagged 0 stayed where the potentials put them, and those tagged 2 moved as one body. The undoped stacks' and crystalline oxides' values were calculated beforehand in the DFT code, with the same PAW files. A threshold shift is the vacuum step of a blank, which is the same stack with a layer of HfO₂, less this stack's. The blank's layer has as many cations as this one. What HSE06 adds to the blank is taken from a blank with eight. No cell was tested for whether bonds still join the silica to the hafnia.", "check_against_measurements": "At this dose the method failed its check. With La, Al and Y, mean shifts from the blank were 0.37 V off, where predicting no shift gives 0.29, though the three came out in the measured order. From the stack with no layer, which wasn't the check's zero, they were 0.20 V off. The measured values were interpolated or scaled from other doses, and the other elements and quantities are unchecked at this one. No measured shift was compared for Ac.", "limits": "There is no silicon channel, gate metal or fixed charge, and the layer was put at the interface by hand. The potentials have no explicit long-range electrostatics. PET-MAD's energies favour large dipoles more than r²SCAN's do, so it probably exaggerates differences between layers. The slab's free faces can set its gap. The melt's height is fixed by an assumed volume for each oxide, which the added thickness mostly repeats.", "note": "This is one small glass. Its step scatters from glass to glass by 0.6 to 1.2 V, depending on the layer, so only the mean of many is a prediction. A state's shares are as the DFT code divides it among the atoms, and another division would give other shares.", "zero_of_the_shifts": "The blank only adds HfO₂ to HfO₂, which should shift nothing, yet its vacuum step lies 0.41 ± 0.05 V from that of the stack with no layer, for an unknown cause. So the zero of these shifts is unsure by about that much, and those from the blank were mostly more negative than the measured ones.", "threshold_shift_of_all_cells_V": {"mean": -0.761, "standard_error": 0.081, "cells": 127, "mean_from_the_stack_with_no_layer": -0.349}, "r2SCAN": {"vacuum_step_hafnia_less_silica_eV": -1.299, "slab_gap_eV": 3.577, "highest_filled_state_shares": {"Si": 0.0, "O": 0.93, "Hf": 0.01, "Ac": 0.06}, "lowest_empty_state_shares": {"Si": 0.0, "O": 0.43, "Hf": 0.55, "Ac": 0.02}, "threshold_shift_V": -0.225, "largest_force_left_eV_per_angstrom": 0.084, "dopants": {"Ac": {"effective_coordination_number": 5.57, "oxygen_bond_angstrom": 2.536, "share_of_its_oxygens_on_Si": 0.4, "share_of_its_oxygens_on_Hf": 0.52}}, "Si_O_Si_bridges": 41, "oxygens_on_one_Si": 14, "O_O_bonds": 0}, "structure_from_the_learned_potentials": {"cell_angstrom": [10.5, 10.5, 31.0], "elements": "Si O O O O O O O O O Si Si O Si O O O O O Si O O Si Si Si O O Si O O O O O Si Si Si Si O O O Si O Si O O Si O Si O O O O O O O Si Si O O Si O Si Si O O Si O O O O O Si Hf Hf O Hf Hf O O O Hf O Hf O O O O O O O O O O O Hf Hf O O O O O O O O O O O Hf O O O Hf O Hf Hf O Hf O O Hf O Hf Hf O O Hf O O Hf O O Hf Hf O Hf O O O Hf O Hf O O Hf Ac O O O Ac O O O O O Ac O Ac O Ac O Ac O Ac O Ac O O Ac O Ac O Ac Ac O", "tags": "010010000000111110100001100110100011110101010110101010110010011000011110111212122212222222211122112221121221121212111212122211122111212111121221111111111111111111111111111111", "positions_angstrom": [[1.001, 0.464, 6.042], [2.664, 3.016, 13.745], [0.733, 9.462, 5.415], [10.414, 1.648, 5.7], [5.262, 8.886, 12.064], [9.079, 9.995, 8.379], [3.467, 5.588, 7.254], [7.79, 6.24, 5.054], [2.524, 7.428, 5.429], [0.857, 7.606, 7.367], [3.625, 1.691, 6.506], [9.263, 5.832, 5.637], [6.786, 5.793, 15.684], [5.822, 1.462, 13.078], [6.044, 2.834, 12.222], [5.597, 4.423, 10.226], [9.008, 6.063, 14.315], [1.061, 4.887, 7.604], [4.403, 0.788, 12.551], [0.24, 6.236, 7.997], [2.949, 3.075, 6.992], [9.174, 3.035, 7.734], [0.988, 7.881, 5.764], [6.682, 5.628, 10.145], [2.466, 5.178, 10.845], [4.939, 6.402, 5.106], [7.831, 2.153, 5.676], [3.002, 4.596, 13.743], [10.449, 6.444, 9.57], [4.55, 7.909, 7.186], [4.948, 1.959, 9.883], [6.599, 3.22, 7.734], [0.977, 0.293, 7.648], [2.572, 4.368, 7.866], [8.427, 5.585, 15.812], [0.107, 10.323, 8.967], [0.775, 7.544, 10.505], [7.412, 9.259, 10.348], [10.41, 6.859, 5.044], [7.615, 8.433, 12.951], [3.802, 6.824, 6.221], [7.543, 2.557, 10.074], [9.294, 2.764, 6.11], [7.973, 4.914, 9.36], [5.089, 1.95, 5.838], [6.876, 9.373, 11.886], [2.907, 4.357, 9.476], [7.906, 3.385, 8.711], [0.054, 7.388, 11.938], [3.947, 0.714, 7.739], [5.72, 1.744, 14.645], [9.305, 6.053, 7.261], [0.162, 0.997, 10.054], [6.349, 5.993, 7.216], [1.173, 4.335, 11.301], [6.015, 2.916, 10.605], [7.565, 9.588, 8.71], [6.233, 4.165, 5.279], [0.679, 8.974, 9.761], [6.339, 5.727, 5.609], [6.504, 0.295, 8.484], [4.962, 0.599, 8.98], [4.011, 9.924, 11.649], [2.498, 0.951, 5.594], [7.126, 8.416, 7.691], [6.422, 2.822, 6.147], [9.533, 4.225, 5.384], [7.202, 5.922, 11.634], [5.929, 6.919, 9.495], [3.451, 5.122, 12.201], [4.328, 10.05, 10.042], [5.906, 7.376, 7.921], [1.74, 3.061, 21.689], [7.108, 0.198, 20.798], [2.35, 7.152, 19.843], [8.87, 6.987, 25.527], [5.375, 7.997, 21.755], [1.866, 8.242, 23.943], [3.725, 9.286, 22.178], [1.87, 0.267, 24.138], [3.619, 9.654, 24.426], [5.369, 8.242, 23.945], [2.317, 3.233, 18.495], [0.122, 5.838, 25.951], [3.619, 3.031, 25.898], [8.869, 5.515, 24.141], [0.119, 8.277, 25.9], [5.368, 2.991, 23.941], [7.115, 3.03, 25.897], [7.118, 8.28, 25.902], [3.62, 0.591, 25.951], [1.559, 9.742, 20.73], [6.965, 4.356, 18.38], [5.534, 10.151, 17.315], [3.619, 4.402, 24.426], [0.119, 9.652, 24.429], [5.351, 6.699, 19.938], [0.406, 1.094, 18.184], [0.12, 3.029, 25.896], [7.118, 0.59, 25.956], [1.87, 2.992, 23.942], [5.858, 9.229, 20.113], [3.526, 4.877, 18.148], [3.62, 5.84, 25.954], [0.106, 7.366, 21.647], [8.868, 8.242, 23.945], [5.371, 0.266, 24.137], [10.47, 0.052, 19.912], [6.994, 6.751, 22.003], [5.368, 5.516, 24.138], [3.68, 6.695, 22.006], [7.119, 9.652, 24.431], [5.326, 1.308, 20.66], [1.871, 6.987, 25.525], [6.989, 5.408, 20.242], [1.851, 4.472, 20.231], [8.654, 7.89, 21.822], [8.868, 0.266, 24.142], [7.0, 9.326, 22.364], [5.37, 1.737, 25.525], [5.264, 4.194, 20.362], [8.869, 1.738, 25.526], [5.369, 6.987, 25.527], [7.118, 5.841, 25.951], [2.493, 1.989, 20.11], [5.509, 2.894, 21.832], [9.171, 9.758, 16.072], [0.12, 0.59, 25.952], [1.87, 1.739, 25.525], [9.051, 9.717, 21.092], [7.438, 1.778, 21.958], [2.078, 8.031, 21.706], [7.118, 4.403, 24.426], [8.163, 0.624, 19.108], [0.12, 4.403, 24.426], [7.125, 4.23, 22.157], [0.153, 4.178, 22.359], [1.74, 5.343, 14.455], [8.965, 3.15, 21.854], [1.872, 5.517, 24.135], [0.615, 9.941, 16.823], [3.615, 8.281, 25.897], [8.868, 2.992, 23.943], [3.686, 5.562, 20.322], [9.494, 4.934, 12.078], [3.546, 2.199, 17.288], [6.935, 0.4, 12.486], [4.27, 5.009, 14.712], [3.974, 0.082, 15.586], [3.586, 3.81, 22.222], [0.644, 3.93, 17.689], [8.905, 4.32, 20.176], [2.602, 9.456, 17.345], [8.748, 3.974, 15.988], [7.617, 8.983, 17.749], [1.308, 0.717, 15.392], [5.402, 3.812, 16.655], [0.939, 8.174, 15.723], [10.494, 6.416, 19.128], [2.247, 6.78, 10.55], [0.612, 3.01, 15.191], [4.324, 8.109, 15.002], [1.479, 1.748, 11.78], [9.041, 6.518, 16.988], [5.794, 6.718, 13.628], [10.275, 8.977, 18.572], [8.328, 7.068, 19.884], [9.828, 8.396, 14.029], [10.24, 2.803, 13.027], [3.8, 10.386, 19.339], [10.386, 1.884, 21.082], [2.822, 7.012, 16.298], [8.909, 2.883, 18.202], [2.486, 9.777, 12.023]]}, "structure_after_r2SCAN": {"cell_angstrom": [10.5, 10.5, 31.0], "elements": "Si O O O O O O O O O Si Si O Si O O O O O Si O O Si Si Si O O Si O O O O O Si Si Si Si O O O Si O Si O O Si O Si O O O O O O O Si Si O O Si O Si Si O O Si O O O O O Si Hf Hf O Hf Hf O O O Hf O Hf O O O O O O O O O O O Hf Hf O O O O O O O O O O O Hf O O O Hf O Hf Hf O Hf O O Hf O Hf Hf O O Hf O O Hf O O Hf Hf O Hf O O O Hf O Hf O O Hf Ac O O O Ac O O O O O Ac O Ac O Ac O Ac O Ac O Ac O O Ac O Ac O Ac Ac O", "tags": "010010000000111110100001100110100011110101010110101010110010011000011110111212122212222222211122112221121221121212111212122211122111212111121221111111111111111111111111111111", "positions_angstrom": [[1.001, 0.464, 6.042], [2.759, 2.893, 13.581], [0.733, 9.462, 5.415], [10.414, 1.648, 5.7], [5.299, 8.815, 11.978], [9.079, 9.995, 8.379], [3.467, 5.588, 7.254], [7.79, 6.24, 5.054], [2.524, 7.428, 5.429], [0.857, 7.606, 7.367], [3.625, 1.691, 6.506], [9.263, 5.832, 5.637], [6.75, 5.559, 15.515], [5.816, 1.399, 12.975], [5.99, 2.815, 12.186], [5.613, 4.417, 10.17], [8.939, 5.992, 14.165], [1.061, 4.887, 7.604], [4.404, 0.703, 12.45], [0.24, 6.236, 7.997], [2.949, 3.075, 6.992], [9.174, 3.035, 7.734], [0.988, 7.881, 5.764], [6.708, 5.619, 10.104], [2.506, 5.159, 10.782], [4.939, 6.402, 5.106], [7.831, 2.153, 5.676], [2.992, 4.491, 13.637], [10.455, 6.446, 9.554], [4.55, 7.909, 7.186], [4.943, 1.944, 9.865], [6.599, 3.22, 7.734], [0.977, 0.293, 7.648], [2.572, 4.368, 7.866], [8.39, 5.408, 15.619], [0.1, 10.301, 8.96], [0.848, 7.524, 10.462], [7.445, 9.204, 10.313], [10.41, 6.859, 5.044], [7.619, 8.427, 12.934], [3.802, 6.824, 6.221], [7.544, 2.557, 10.065], [9.294, 2.764, 6.11], [7.985, 4.919, 9.296], [5.089, 1.95, 5.838], [6.897, 9.33, 11.844], [2.973, 4.305, 9.437], [7.906, 3.385, 8.711], [0.184, 7.31, 11.898], [3.947, 0.714, 7.739], [5.758, 1.624, 14.546], [9.305, 6.053, 7.261], [0.122, 0.975, 10.021], [6.349, 5.993, 7.216], [1.22, 4.305, 11.2], [6.008, 2.914, 10.575], [7.565, 9.588, 8.71], [6.233, 4.165, 5.279], [0.708, 8.953, 9.711], [6.339, 5.727, 5.609], [6.504, 0.295, 8.484], [4.969, 0.584, 8.972], [4.036, 9.814, 11.575], [2.498, 0.951, 5.594], [7.126, 8.416, 7.691], [6.422, 2.822, 6.147], [9.533, 4.225, 5.384], [7.249, 5.9, 11.571], [5.92, 6.906, 9.48], [3.474, 5.113, 12.134], [4.347, 9.986, 9.971], [5.906, 7.376, 7.921], [1.836, 2.817, 21.412], [7.2, -0.06, 20.585], [2.458, 6.969, 19.491], [8.956, 6.663, 25.254], [5.461, 7.709, 21.462], [1.952, 7.917, 23.67], [3.813, 8.998, 21.924], [1.956, -0.057, 23.864], [3.705, 9.33, 24.154], [5.455, 7.918, 23.672], [2.3, 2.978, 18.246], [0.208, 5.513, 25.678], [3.705, 2.706, 25.625], [8.955, 5.191, 23.868], [0.205, 7.953, 25.626], [5.453, 2.667, 23.668], [7.201, 2.705, 25.624], [7.204, 7.956, 25.629], [3.706, 0.266, 25.678], [1.604, 9.515, 20.516], [7.018, 4.141, 18.15], [5.52, 9.971, 17.153], [3.705, 4.078, 24.153], [0.205, 9.328, 24.156], [5.449, 6.463, 19.634], [0.524, 0.92, 17.967], [0.206, 2.705, 25.623], [7.204, 0.266, 25.683], [1.956, 2.668, 23.668], [5.979, 8.966, 19.856], [3.552, 4.615, 17.906], [3.706, 5.516, 25.681], [0.198, 7.095, 21.379], [8.954, 7.918, 23.672], [5.457, -0.058, 23.864], [10.508, -0.172, 19.679], [7.068, 6.485, 21.752], [5.454, 5.192, 23.865], [3.749, 6.417, 21.681], [7.205, 9.328, 24.158], [5.439, 1.057, 20.406], [1.957, 6.663, 25.252], [7.069, 5.146, 19.949], [1.934, 4.253, 20.01], [8.748, 7.618, 21.525], [8.954, -0.059, 23.869], [7.07, 9.045, 22.116], [5.456, 1.413, 25.252], [5.322, 3.962, 20.12], [8.955, 1.414, 25.253], [5.454, 6.663, 25.254], [7.203, 5.517, 25.678], [2.596, 1.759, 19.857], [5.592, 2.644, 21.558], [9.18, 9.632, 15.946], [0.206, 0.266, 25.679], [1.956, 1.415, 25.252], [9.162, 9.491, 20.957], [7.536, 1.534, 21.711], [2.15, 7.768, 21.38], [7.204, 4.079, 24.153], [8.296, 0.364, 18.938], [0.206, 4.079, 24.153], [7.2, 3.964, 21.912], [0.232, 3.907, 22.116], [1.679, 5.139, 14.332], [9.055, 2.907, 21.571], [1.958, 5.193, 23.862], [0.65, 9.712, 16.654], [3.701, 7.957, 25.624], [8.954, 2.667, 23.67], [3.766, 5.345, 19.945], [9.556, 4.871, 12.042], [3.404, 2.002, 16.926], [6.936, 0.392, 12.328], [4.235, 4.918, 14.618], [3.932, -0.116, 15.345], [3.682, 3.479, 22.018], [0.639, 3.786, 17.499], [8.965, 4.086, 19.92], [2.629, 9.257, 17.128], [8.774, 3.805, 15.74], [7.612, 8.712, 17.544], [1.259, 0.342, 15.058], [5.421, 3.567, 16.36], [0.841, 7.847, 15.75], [10.548, 6.178, 18.773], [2.314, 6.747, 10.398], [0.663, 2.762, 15.053], [4.332, 7.969, 14.856], [1.582, 1.708, 11.661], [8.936, 6.333, 16.833], [5.796, 6.623, 13.511], [10.301, 8.771, 18.388], [8.389, 6.845, 19.63], [9.884, 8.346, 13.936], [10.299, 2.69, 12.895], [3.881, 10.142, 19.078], [10.474, 1.666, 20.807], [2.861, 6.789, 16.185], [8.918, 2.632, 17.937], [2.523, 9.612, 11.937]]}, "run_times": ["melt and quench of 2 cells with the learned potential PET-MAD, 64 runs (174 atoms): 2,699 to 5,147 s each on 4 vCPUs (AMD EPYC, Intel Xeon).", "r²SCAN relaxation, 128 runs (174 atoms): 419 to 4,135 s each on 16 vCPUs (AMD EPYC, Intel Xeon).", "a step, with no result as it stopped with an error, 8 runs: 7 to 9 s each on 16 vCPUs (AMD EPYC, Intel Xeon)."]}